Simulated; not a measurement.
{"formula": "Ru5IrGa6", "space_group": "Immm", "property": "plasma frequency and Fermi velocity", "method": {"name": "r²SCAN", "program": "The DFT code and BoltzTraP2 26.3.1", "known_error": "In our tests on 28 metals, its plasma frequencies missed the measured ones by 13% in the median and were mostly too high, most of all in the magnets Fe and FeSn, at 1.7 and 2.6 times the measured."}, "notes": ["BoltzTraP2 interpolated the bands from 12926 irreducible k-points. The sums over the Fermi surface are at 300 K, without spin–orbit coupling. The plasma frequency is Drude's, unscreened. All electrons are taken to have one mean free path λ, which isn't calculated. Correlations that make electrons heavier are left out."], "values": {"plasma_frequency_eV": 6.26, "rms_fermi_velocity_1e5_m_per_s": 4.83, "resistivity_times_mean_free_path_1e-16_ohm_m2": 7.42, "lowest_plasma_frequency_eV": 5.93, "highest_plasma_frequency_eV": 6.53, "resistivity_times_mean_free_path_along_best_axis_1e-16_ohm_m2": 7.17, "resistivity_times_mean_free_path_along_worst_axis_1e-16_ohm_m2": 7.97}, "structure": {"cell": {"a": 4.245, "b": 6, "c": 12.735}, "sites": [["Ru", "2a", 0, 0, 0], ["Ru", "4i", 0, 0, 0.3353], ["Ru", "4j", 0.5, 0, 0.1674], ["Ir", "2d", 0.5, 0, 0.5], ["Ga", "4h", 0, 0.2539, 0.5], ["Ga", "8l", 0, 0.248, 0.1678]], "relaxed_in": "r²SCAN", "starting_structure": "a calculated one from the Alexandria database"}, "ground_state": {"method": "r²SCAN", "program": "dft", "energy_above_hull_meV_per_atom": 5, "magnetic_order": "none"}, "notes_on_the_results": {"notes": ["The plasma frequency is 6.53 eV along a, 6.30 along b and 5.93 along c, with a root mean square of 6.26. On their own k-mesh, these sums have 0.87 states per eV and atom at the Fermi level.", "The resistivity times λ is 7.17 × 10⁻¹⁶ Ω m² along b, 7.18 along a and 7.97 along c, with a harmonic mean of 7.42."]}, "run_times": {"this_property": ["r²SCAN single point with band energies, 24 runs (12 atoms, 243 k-points): from 11 s (bands at 93 k-points) to 41 s (bands at 1,293 k-points) on 16 vCPUs (AMD EPYC), summing to 11 min.", "BoltzTraP2, band interpolation and Boltzmann transport, 4 runs (12 atoms, 9 bands): from 8 s (93 irreducible k-points) to 24 s (1,455 irreducible k-points) on 4 vCPUs (AMD EPYC), summing to 55 s.", "BoltzTraP2, band interpolation and Boltzmann transport, 2 runs (12 atoms, 9 bands): 77 s (4,232 irreducible k-points) and 16 min (12,926 irreducible k-points) on 32 vCPUs (AMD EPYC).", "Together these used 12 vCPU-hours."]}}